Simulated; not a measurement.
{"series": "ZrO2 with 2n Ho on cation sites and n anion vacancies, in a cell of 32 formula units, stress-free", "what_changes": "the number n", "about": "These values are gathered from the members' own records, and the series may have further members that aren't given here. A pair of members is compared in the methods that have both. The methods disagree on it if two put it in opposite orders, each by more than any stated margin, and it's otherwise too close to tell if one is within that margin. Signs are counted likewise. A percentage is null where the mean size is within the margin. Agreement between methods doesn't show that they're right.", "quantities": [{"quantity": "the monoclinic (P2₁/c) phase's energy over the polar phase's, in meV per formula unit", "methods_and_checks": ["DFT, from structures that the learned potential PET-MAD proposed. Each semilocal functional has its own relaxations, and any other method is a single point on those of r²SCAN+rVV10. The nearest checks against measurements follow, for r²SCAN+rVV10. The tetragonal phase's energy over the monoclinic's at 0 K, against the heats of that change in hot HfO2 and ZrO2: 28% too high on 2 values (mark 30%); the change is 98% off. This missed our marks. Whether the dopants with which one lab found a high remanent polarisation (Y, La, Sr, Ba, Nd, Sm and Er) favour polar over monoclinic HfO2, at 6.25%, more than those with a low one (Al, Ga, In, Mg, Co and Ni): 42 of 42 pairs go the right way. This met our marks. The order within either group wasn't tested. Which way HfO2's phases move with more Y, Sr, Ba, Mg or Ce, against experiment: 5 of 6 go the right way. This met our marks. The wrong one is Mg's."], "members": [{"member": "n = 0 (Zr32O64)", "r²SCAN+rVV10": -34.2, "r²SCAN": -50.4, "PBEsol": -52.7, "LDA": -39.5, "HSE06": -62.7, "RPA@r²SCAN": -39.3}, {"member": "n = 1 (Zr30Ho2O63)", "r²SCAN+rVV10": -25.8, "r²SCAN": -42.8, "PBEsol": -44.2, "LDA": -29.9, "HSE06": -57.0}, {"member": "n = 2 (Zr28Ho4O62)", "note": "Its own record lists a doubt. Of two searches for the stress-free polar phase, before any neutral vacancy was added, the less distorted cell was kept, which lay 14% of the way to another phase or variant. The other, at 28%, was 19 meV per formula unit lower in r²SCAN+rVV10.", "r²SCAN": -42.3, "PBEsol": -42.8, "LDA": -31.5, "HSE06": -53.5}, {"member": "n = 3 (Zr26Ho6O61)", "note": "The polar phase isn't kept in LDA. Its own record lists a doubt. The cell that is listed as the polar phase is strongly distorted, and lies 37% of the way to the tetragonal phase. Of two searches for the stress-free polar phase, before any neutral vacancy was added, the less distorted cell was kept, which lay 37% of the way to another phase or variant. The other, at 41%, was 8 meV per formula unit lower in r²SCAN+rVV10.", "r²SCAN": -24.5, "PBEsol": -22.5, "HSE06": -36.7}]}, {"quantity": "the tetragonal (P4₂/nmc) phase's energy over the polar phase's, in meV per formula unit", "methods_and_checks": ["DFT, from structures that the learned potential PET-MAD proposed. Each semilocal functional has its own relaxations, and any other method is a single point on those of r²SCAN+rVV10. The nearest checks against measurements follow, for r²SCAN+rVV10. The tetragonal phase's energy over the monoclinic's at 0 K, against the heats of that change in hot HfO2 and ZrO2: 28% too high on 2 values (mark 30%); the change is 98% off. This missed our marks. Whether the dopants with which one lab found a high remanent polarisation (Y, La, Sr, Ba, Nd, Sm and Er) favour polar over monoclinic HfO2, at 6.25%, more than those with a low one (Al, Ga, In, Mg, Co and Ni): 42 of 42 pairs go the right way. This met our marks. The order within either group wasn't tested. Which way HfO2's phases move with more Y, Sr, Ba, Mg or Ce, against experiment: 5 of 6 go the right way. This met our marks. The wrong one is Mg's."], "members": [{"member": "n = 0 (Zr32O64)", "r²SCAN+rVV10": 26.8, "r²SCAN": 30.4, "PBEsol": 26.0, "LDA": 10.1, "HSE06": 31.7, "RPA@r²SCAN": 24.3}, {"member": "n = 1 (Zr30Ho2O63)", "r²SCAN+rVV10": -2.8, "r²SCAN": 3.9, "PBEsol": -2.1, "LDA": -22.4, "HSE06": 4.5}, {"member": "n = 2 (Zr28Ho4O62)", "note": "Its own record lists a doubt. Of two searches for the stress-free polar phase, before any neutral vacancy was added, the less distorted cell was kept, which lay 14% of the way to another phase or variant. The other, at 28%, was 19 meV per formula unit lower in r²SCAN+rVV10.", "r²SCAN": -42.6, "PBEsol": -47.8, "LDA": -71.9, "HSE06": -41.7}, {"member": "n = 3 (Zr26Ho6O61)", "note": "The polar phase isn't kept in LDA. In r²SCAN+rVV10 the tetragonal cell is nearer to the cubic phase than to the tetragonal one. Its own record lists a doubt. The cell that is listed as the polar phase is strongly distorted, and lies 37% of the way to the tetragonal phase. Of two searches for the stress-free polar phase, before any neutral vacancy was added, the less distorted cell was kept, which lay 37% of the way to another phase or variant. The other, at 41%, was 8 meV per formula unit lower in r²SCAN+rVV10. Of the Hf and Zr that could have eight bonds in the tetragonal cell, fewer keep them in r²SCAN (43%) than in r²SCAN+rVV10 (74%). So that cell has distorted there, and part of the difference between the functionals is one of structure.", "PBEsol": -68.0, "HSE06": -64.2}]}, {"quantity": "the polar phase's gap, in eV", "methods_and_checks": ["DFT, from structures that the learned potential PET-MAD proposed. Each semilocal functional has its own relaxations, and any other method is a single point on those of r²SCAN+rVV10. The gap counts a defect's level. The nearest checks against measurements follow. The HSE06 gap, against a film of Hf0.5Zr0.5O2: 6% too high on 1 value (mark 10%). This met our marks."], "members": [{"member": "n = 0 (Zr32O64)", "r²SCAN+rVV10": 4.4, "r²SCAN": 4.4, "PBEsol": 3.87, "LDA": 3.9, "HSE06": 5.52, "G₀W₀@r²SCAN": 5.76}, {"member": "n = 1 (Zr30Ho2O63)", "r²SCAN+rVV10": 3.72, "r²SCAN": 3.79, "PBEsol": 3.33, "LDA": 3.3, "HSE06": 4.82}, {"member": "n = 2 (Zr28Ho4O62)", "note": "Its own record lists a doubt. Of two searches for the stress-free polar phase, before any neutral vacancy was added, the less distorted cell was kept, which lay 14% of the way to another phase or variant. The other, at 28%, was 19 meV per formula unit lower in r²SCAN+rVV10.", "r²SCAN+rVV10": 3.86, "r²SCAN": 3.93, "PBEsol": 3.45, "LDA": 3.42, "HSE06": 4.95}, {"member": "n = 3 (Zr26Ho6O61)", "note": "The polar phase isn't kept in LDA. Its own record lists a doubt. The cell that is listed as the polar phase is strongly distorted, and lies 37% of the way to the tetragonal phase. Of two searches for the stress-free polar phase, before any neutral vacancy was added, the less distorted cell was kept, which lay 37% of the way to another phase or variant. The other, at 41%, was 8 meV per formula unit lower in r²SCAN+rVV10.", "r²SCAN+rVV10": 3.9, "r²SCAN": 3.94, "PBEsol": 3.49, "HSE06": 5.02}], "agreement": {"margin": 0.03, "all methods": {"on_each_member's_sign": {"agree": 4, "disagree": 0}, "on_each_pair's_order": {"agree": 5, "disagree": 0, "too_close_to_tell": 1}}, "r²SCAN against r²SCAN+rVV10": {"on_each_member's_sign": {"agree": 4, "disagree": 0}, "on_each_pair's_order": {"agree": 5, "disagree": 0, "too_close_to_tell": 1}, "mean_difference": 0.045, "mean_absolute_difference_as_percent_of_the_mean_size": 1.1, "mean_absolute_difference_in_changes_between_members_as_percent_of_their_mean_size": 11.5}, "PBEsol against r²SCAN+rVV10": {"on_each_member's_sign": {"agree": 4, "disagree": 0}, "on_each_pair's_order": {"agree": 6, "disagree": 0}, "mean_difference": -0.435, "mean_absolute_difference_as_percent_of_the_mean_size": 11.0, "mean_absolute_difference_in_changes_between_members_as_percent_of_their_mean_size": 20.2}, "HSE06 against r²SCAN+rVV10": {"on_each_member's_sign": {"agree": 4, "disagree": 0}, "on_each_pair's_order": {"agree": 6, "disagree": 0}, "mean_difference": 1.11, "mean_absolute_difference_as_percent_of_the_mean_size": 27.9, "mean_absolute_difference_in_changes_between_members_as_percent_of_their_mean_size": 5.3}, "LDA against r²SCAN+rVV10": {"on_each_member's_sign": {"agree": 3, "disagree": 0}, "on_each_pair's_order": {"agree": 3, "disagree": 0}, "mean_difference": -0.453, "mean_absolute_difference_as_percent_of_the_mean_size": 11.4, "mean_absolute_difference_in_changes_between_members_as_percent_of_their_mean_size": 11.8}}}, {"quantity": "the barrier to uniform reversal by the tetragonal structure, in meV per formula unit", "methods_and_checks": ["DFT, from structures that the learned potential PET-MAD proposed. Each semilocal functional has its own relaxations, and any other method is a single point on those of r²SCAN+rVV10. A barrier is its top over the starting state, so it leaves out the larger climb from any lower structure on the way. Barriers have no measured values. The nearest checks against measurements follow, for r²SCAN+rVV10. The steepest slope of a uniform reversal's energy against its polarisation, on the route where it's least, against the coercive fields along c of (111) HfO2 films with Ce, Y or Zr: 7.7 times as large on 5 values (mark 50%). This missed our marks. Films switch by nuclei and moving walls."], "members": [{"member": "n = 0 (Zr32O64)", "r²SCAN+rVV10": 42.2, "r²SCAN": 40.8, "PBEsol": 41.5, "LDA": 39.0, "HSE06": 41.1, "RPA@r²SCAN": 45.6}, {"member": "n = 1 (Zr30Ho2O63)", "r²SCAN+rVV10": 31.0, "r²SCAN": 30.9, "PBEsol": 30.4, "LDA": 26.4, "HSE06": 31.0}, {"member": "n = 2 (Zr28Ho4O62)", "note": "No value, as the reversed state relaxed to a structure nearer to the tetragonal phase."}, {"member": "n = 3 (Zr26Ho6O61)", "note": "No value, as the reversed state relaxed to a structure nearer to the cubic phase."}], "agreement": {"margin": 2.0, "all methods": {"on_each_member's_sign": {"agree": 2, "disagree": 0}, "on_each_pair's_order": {"agree": 1, "disagree": 0}}, "r²SCAN against r²SCAN+rVV10": {"on_each_member's_sign": {"agree": 2, "disagree": 0}, "on_each_pair's_order": {"agree": 1, "disagree": 0}, "mean_difference": -0.75, "mean_absolute_difference_as_percent_of_the_mean_size": 2.0, "mean_absolute_difference_in_changes_between_members_as_percent_of_their_mean_size": 11.6}, "PBEsol against r²SCAN+rVV10": {"on_each_member's_sign": {"agree": 2, "disagree": 0}, "on_each_pair's_order": {"agree": 1, "disagree": 0}, "mean_difference": -0.65, "mean_absolute_difference_as_percent_of_the_mean_size": 1.8, "mean_absolute_difference_in_changes_between_members_as_percent_of_their_mean_size": 0.9}, "LDA against r²SCAN+rVV10": {"on_each_member's_sign": {"agree": 2, "disagree": 0}, "on_each_pair's_order": {"agree": 1, "disagree": 0}, "mean_difference": -3.9, "mean_absolute_difference_as_percent_of_the_mean_size": 10.7, "mean_absolute_difference_in_changes_between_members_as_percent_of_their_mean_size": 12.5}, "HSE06 against r²SCAN+rVV10": {"on_each_member's_sign": {"agree": 2, "disagree": 0}, "on_each_pair's_order": {"agree": 1, "disagree": 0}, "mean_difference": -0.55, "mean_absolute_difference_as_percent_of_the_mean_size": 1.5, "mean_absolute_difference_in_changes_between_members_as_percent_of_their_mean_size": 9.8}}}, {"quantity": "the barrier to uniform reversal across the cation planes, in meV per formula unit", "methods_and_checks": ["DFT, from structures that the learned potential PET-MAD proposed. Each semilocal functional has its own relaxations, and any other method is a single point on those of r²SCAN+rVV10. A barrier is its top over the starting state, so it leaves out the larger climb from any lower structure on the way. Barriers have no measured values. The nearest checks against measurements follow, for r²SCAN+rVV10. The steepest slope of a uniform reversal's energy against its polarisation, on the route where it's least, against the coercive fields along c of (111) HfO2 films with Ce, Y or Zr: 7.7 times as large on 5 values (mark 50%). This missed our marks. Films switch by nuclei and moving walls."], "members": [{"member": "n = 0 (Zr32O64)", "r²SCAN+rVV10": 129.1, "r²SCAN": 142.4, "PBEsol": 134.8, "LDA": 130.7, "HSE06": 163.8, "RPA@r²SCAN": 144.0}, {"member": "n = 1 (Zr30Ho2O63)", "r²SCAN+rVV10": 132.4, "r²SCAN": 144.1, "PBEsol": 135.9, "LDA": 133.7, "HSE06": 164.0}, {"member": "n = 2 (Zr28Ho4O62)", "note": "No value, as the reversed state relaxed to a structure nearer to the tetragonal phase."}, {"member": "n = 3 (Zr26Ho6O61)", "note": "No value, as the reversed state relaxed to a structure nearer to the cubic phase."}], "agreement": {"margin": 2.0, "all methods": {"on_each_member's_sign": {"agree": 2, "disagree": 0}, "on_each_pair's_order": {"agree": 0, "disagree": 0, "too_close_to_tell": 1}}, "r²SCAN against r²SCAN+rVV10": {"on_each_member's_sign": {"agree": 2, "disagree": 0}, "on_each_pair's_order": {"agree": 0, "disagree": 0, "too_close_to_tell": 1}, "mean_difference": 12.5, "mean_absolute_difference_as_percent_of_the_mean_size": 9.6, "mean_absolute_difference_in_changes_between_members_as_percent_of_their_mean_size": 48.5}, "PBEsol against r²SCAN+rVV10": {"on_each_member's_sign": {"agree": 2, "disagree": 0}, "on_each_pair's_order": {"agree": 0, "disagree": 0, "too_close_to_tell": 1}, "mean_difference": 4.6, "mean_absolute_difference_as_percent_of_the_mean_size": 3.5, "mean_absolute_difference_in_changes_between_members_as_percent_of_their_mean_size": 66.7}, "LDA against r²SCAN+rVV10": {"on_each_member's_sign": {"agree": 2, "disagree": 0}, "on_each_pair's_order": {"agree": 1, "disagree": 0}, "mean_difference": 1.45, "mean_absolute_difference_as_percent_of_the_mean_size": 1.1, "mean_absolute_difference_in_changes_between_members_as_percent_of_their_mean_size": 9.1}, "HSE06 against r²SCAN+rVV10": {"on_each_member's_sign": {"agree": 2, "disagree": 0}, "on_each_pair's_order": {"agree": 0, "disagree": 0, "too_close_to_tell": 1}, "mean_difference": 33.2, "mean_absolute_difference_as_percent_of_the_mean_size": 25.4, "mean_absolute_difference_in_changes_between_members_as_percent_of_their_mean_size": 93.9}}}, {"quantity": "the barrier on the lowest free path found, in meV per formula unit", "methods_and_checks": ["DFT, from structures that the learned potential PET-MAD proposed. Each semilocal functional has its own relaxations, and any other method is a single point on those of r²SCAN+rVV10. A barrier is its top over the starting state, so it leaves out the larger climb from any lower structure on the way. On a free path the rows of atoms needn't reverse in step, so its barrier depends on the cell's size. The main method is r²SCAN+rVV10. The other methods have only the saddle that is highest in the main one. Barriers have no measured values. The nearest checks against measurements follow, for r²SCAN+rVV10. The steepest slope of a uniform reversal's energy against its polarisation, on the route where it's least, against the coercive fields along c of (111) HfO2 films with Ce, Y or Zr: 7.7 times as large on 5 values (mark 50%). This missed our marks. Films switch by nuclei and moving walls."], "members": [{"member": "n = 0 (Zr32O64)", "note": "Its rows are in step at its top.", "r²SCAN+rVV10": 42.2, "r²SCAN": 40.8, "PBEsol": 41.6, "LDA": 38.3, "HSE06": 40.9}, {"member": "n = 1 (Zr30Ho2O63)", "r²SCAN+rVV10": 27.6, "r²SCAN": 27.9, "PBEsol": 27.0, "LDA": 22.6, "HSE06": 27.8}, {"member": "n = 2 (Zr28Ho4O62)", "note": "No value, for a reason that its own record gives."}, {"member": "n = 3 (Zr26Ho6O61)", "note": "No value, for a reason that its own record gives."}], "agreement": {"margin": 2.0, "all methods": {"on_each_member's_sign": {"agree": 2, "disagree": 0}, "on_each_pair's_order": {"agree": 1, "disagree": 0}}, "r²SCAN against r²SCAN+rVV10": {"on_each_member's_sign": {"agree": 2, "disagree": 0}, "on_each_pair's_order": {"agree": 1, "disagree": 0}, "mean_difference": -0.55, "mean_absolute_difference_as_percent_of_the_mean_size": 2.4, "mean_absolute_difference_in_changes_between_members_as_percent_of_their_mean_size": 11.6}, "PBEsol against r²SCAN+rVV10": {"on_each_member's_sign": {"agree": 2, "disagree": 0}, "on_each_pair's_order": {"agree": 1, "disagree": 0}, "mean_difference": -0.6, "mean_absolute_difference_as_percent_of_the_mean_size": 1.7, "mean_absolute_difference_in_changes_between_members_as_percent_of_their_mean_size": 0.0}, "LDA against r²SCAN+rVV10": {"on_each_member's_sign": {"agree": 2, "disagree": 0}, "on_each_pair's_order": {"agree": 1, "disagree": 0}, "mean_difference": -4.45, "mean_absolute_difference_as_percent_of_the_mean_size": 12.8, "mean_absolute_difference_in_changes_between_members_as_percent_of_their_mean_size": 7.5}, "HSE06 against r²SCAN+rVV10": {"on_each_member's_sign": {"agree": 2, "disagree": 0}, "on_each_pair's_order": {"agree": 1, "disagree": 0}, "mean_difference": -0.55, "mean_absolute_difference_as_percent_of_the_mean_size": 2.1, "mean_absolute_difference_in_changes_between_members_as_percent_of_their_mean_size": 10.3}}}, {"quantity": "the polarisation that reverses by the tetragonal structure, in μC/cm²", "methods_and_checks": ["DFT, from structures that the learned potential PET-MAD proposed. Each semilocal functional has its own relaxations, and any other method is a single point on those of r²SCAN+rVV10. The nearest checks against measurements follow, for r²SCAN+rVV10. The polarisation by the tetragonal route, against spontaneous ones inferred from Y-doped HfO2 films: 12% off on 3 values (mark 20%). This met our marks. That polarisation, against √3 times the remanent one of (111) HfO2 films with Ce, Y or Zr: 2.1 times as large on 5 values (mark 20%); the changes are 46% off; 2 of 2 go the right way. This missed our marks. A remanent value counts only the part of a film that is polar and switches."], "members": [{"member": "n = 0 (Zr32O64)", "r²SCAN+rVV10": 53.7, "r²SCAN": 51.7, "PBEsol": 54.5, "LDA": 56.4}, {"member": "n = 1 (Zr30Ho2O63)", "r²SCAN+rVV10": 48.2, "r²SCAN": 46.4, "PBEsol": 48.9, "LDA": 50.4}, {"member": "n = 2 (Zr28Ho4O62)", "note": "No value, as the reversed state relaxed to a structure nearer to the tetragonal phase."}, {"member": "n = 3 (Zr26Ho6O61)", "note": "No value, as the reversed state relaxed to a structure nearer to the cubic phase."}], "agreement": {"margin": 0.3, "all methods": {"on_each_member's_sign": {"agree": 2, "disagree": 0}, "on_each_pair's_order": {"agree": 1, "disagree": 0}}, "r²SCAN against r²SCAN+rVV10": {"on_each_member's_sign": {"agree": 2, "disagree": 0}, "on_each_pair's_order": {"agree": 1, "disagree": 0}, "mean_difference": -1.9, "mean_absolute_difference_as_percent_of_the_mean_size": 3.7, "mean_absolute_difference_in_changes_between_members_as_percent_of_their_mean_size": 3.6}, "PBEsol against r²SCAN+rVV10": {"on_each_member's_sign": {"agree": 2, "disagree": 0}, "on_each_pair's_order": {"agree": 1, "disagree": 0}, "mean_difference": 0.75, "mean_absolute_difference_as_percent_of_the_mean_size": 1.5, "mean_absolute_difference_in_changes_between_members_as_percent_of_their_mean_size": 1.8}, "LDA against r²SCAN+rVV10": {"on_each_member's_sign": {"agree": 2, "disagree": 0}, "on_each_pair's_order": {"agree": 1, "disagree": 0}, "mean_difference": 2.45, "mean_absolute_difference_as_percent_of_the_mean_size": 4.8, "mean_absolute_difference_in_changes_between_members_as_percent_of_their_mean_size": 9.1}}}, {"quantity": "the polarisation that reverses across the cation planes, in μC/cm²", "methods_and_checks": ["DFT, from structures that the learned potential PET-MAD proposed. Each semilocal functional has its own relaxations, and any other method is a single point on those of r²SCAN+rVV10. The nearest checks against measurements follow, for r²SCAN+rVV10. The polarisation by the tetragonal route, against spontaneous ones inferred from Y-doped HfO2 films: 12% off on 3 values (mark 20%). This met our marks. That polarisation, against √3 times the remanent one of (111) HfO2 films with Ce, Y or Zr: 2.1 times as large on 5 values (mark 20%); the changes are 46% off; 2 of 2 go the right way. This missed our marks. A remanent value counts only the part of a film that is polar and switches."], "members": [{"member": "n = 0 (Zr32O64)", "r²SCAN+rVV10": 66.5, "r²SCAN": 67.8, "PBEsol": 66.2, "LDA": 66.1}, {"member": "n = 1 (Zr30Ho2O63)", "r²SCAN+rVV10": 66.5, "r²SCAN": 67.7, "PBEsol": 66.3, "LDA": 66.7}, {"member": "n = 2 (Zr28Ho4O62)", "note": "No value, as the reversed state relaxed to a structure nearer to the tetragonal phase."}, {"member": "n = 3 (Zr26Ho6O61)", "note": "No value, as the reversed state relaxed to a structure nearer to the cubic phase."}], "agreement": {"margin": 0.3, "all methods": {"on_each_member's_sign": {"agree": 2, "disagree": 0}, "on_each_pair's_order": {"agree": 0, "disagree": 0, "too_close_to_tell": 1}}, "r²SCAN against r²SCAN+rVV10": {"on_each_member's_sign": {"agree": 2, "disagree": 0}, "on_each_pair's_order": {"agree": 0, "disagree": 0, "too_close_to_tell": 1}, "mean_difference": 1.25, "mean_absolute_difference_as_percent_of_the_mean_size": 1.9, "mean_absolute_difference_in_changes_between_members_as_percent_of_their_mean_size": null}, "PBEsol against r²SCAN+rVV10": {"on_each_member's_sign": {"agree": 2, "disagree": 0}, "on_each_pair's_order": {"agree": 0, "disagree": 0, "too_close_to_tell": 1}, "mean_difference": -0.25, "mean_absolute_difference_as_percent_of_the_mean_size": 0.4, "mean_absolute_difference_in_changes_between_members_as_percent_of_their_mean_size": null}, "LDA against r²SCAN+rVV10": {"on_each_member's_sign": {"agree": 2, "disagree": 0}, "on_each_pair's_order": {"agree": 0, "disagree": 0, "too_close_to_tell": 1}, "mean_difference": -0.1, "mean_absolute_difference_as_percent_of_the_mean_size": 0.5, "mean_absolute_difference_in_changes_between_members_as_percent_of_their_mean_size": null}}}]}